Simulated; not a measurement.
{"formula": "MnNi5Pt2", "space_group": "Pbam", "property": "a calculation that gave no result", "of": {"calculation": "magnetocrystalline anisotropy", "settings": {"functional": "r2SCAN", "self-consistent": false}}, "method": {"name": "magnetocrystalline anisotropy, for the crystal as relaxed in r²SCAN", "program": "dft"}, "notes": ["The remaining notes are on the crystal's structure and ground state.", "r²SCAN can give a metal moments that are too large, or that the real one lacks, and can choose the wrong order."], "structure": {"cell": {"a": 5.166, "b": 10.381, "c": 3.66}, "sites": [["Mn", "2a", 0, 0, 0], ["Ni", "2c", 0, 0.5, 0], ["Ni", "4g", -0.0014, 0.2491, 0], ["Ni", "4h", 0.2478, 0.6263, 0.5], ["Pt", "4h", 0.245, 0.3719, 0.5]], "relaxed_in": "r²SCAN", "starting_structure": "a calculated one from the Alexandria database"}, "ground_state": {"method": "r²SCAN", "program": "dft", "energy_above_hull_meV_per_atom": 23, "magnetic_order": "ferromagnetic"}, "notes_on_the_results": {"notes": ["The anisotropy is not settled, since the spins' response to spin–orbit coupling comes out unstable. An unstable response may be the method's fault, or the calculated collinear order may be no minimum."]}, "run_times": {"this_calculation": ["r²SCAN single point with force-theorem magnetic anisotropy, stopped by an error, 3 runs (16 atoms, 216 k-points, spin-polarised): 72 s to 4.5 min each on 16 vCPUs, summing to 8.5 min."]}}